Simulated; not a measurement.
{"formula": "CsHoGeSe3", "space_group": "P2_1/m", "property": "band gap", "method": {"name": "HSE06, without phonons or spin–orbit coupling", "program": "our DFT code", "known_error": "In our tests on six semiconductors with 4f electrons in the core, HSE06's gap was narrower than the measured one, mostly an edge of absorption, by 0.35 eV on average and by up to 0.6."}, "notes": ["HSE06's band edges were sought on its k-mesh, at points where the ground state's bands lie at or near their edges, and where its own levels pointed to a narrower gap. So a place that symmetry doesn't fix is usually taken from those bands, and is only rough.", "Real 4f levels can lie within the gap, and absorb light below it.", "Coordinates of k are in the reciprocal axes of the conventional cell.", "The remaining notes are on the crystal's structure and ground state.", "Ho is calculated as trivalent, with its 4f electrons held in the core, so their moment and levels are left out. Its PAW file is pslibrary's, regenerated with an added f projector that was set by agreement with VASP."], "structure": {"cell": {"a": 9.061, "b": 4.02, "c": 11.381, "beta": 112.77}, "sites": [["Cs", "2e", 0.2307, 0.25, 0.2767], ["Ho", "2e", 0.631, 0.25, 0.1563], ["Ge", "2e", 0.1259, 0.25, 0.5578], ["Se", "2e", 0.1251, 0.25, 0.7722], ["Se", "2e", 0.603, 0.25, 0.9023], ["Se", "2e", 0.6759, 0.25, 0.4201]], "relaxed_in": "r²SCAN+rVV10", "starting_structure": "a calculated one from the Alexandria database"}, "values": {"band_gap_eV": 1.53, "gap_type": "indirect", "valence_top_at": "near k = (0.04, 0.1, −0.04)", "conduction_bottom_at": "Γ", "least_direct_gap_eV": 1.61, "least_direct_gap_at": "Γ"}, "ground_state": {"method": "r²SCAN+rVV10", "program": "our DFT code", "energy_above_hull_meV_per_atom": 19, "band_gap_eV": 1.2, "magnetic_order_without_4f_moments": "none"}, "notes_on_the_results": {"notes": ["At their nearest, the two edges' k-points lie 0.15 Å⁻¹ apart."]}, "run_times": {"this_property": ["Our DFT code, HSE06 single point with band energies (12 atoms, 48 k-points, bands at 3 k-points): 3.4 min on 32 vCPUs (Intel Xeon)."]}}